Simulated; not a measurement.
{"formula": "Bi", "space_group": "R-3m", "property": "the elastic constants, and the bulk, shear and Young's moduli", "method": {"name": "small strains, starting from the crystal as relaxed in vdW-DF2", "program": "VASP 6.6.1", "run_in": "vdW-DF2", "as_run": ["VASP strained the relaxed crystal, in vdW-DF2."], "by_quantity": ["bulk modulus: vdW-DF2, Hill's mean"], "in_general": "The cell is strained slightly along each independent direction, its atoms are relaxed, and the elastic constants are read from the stresses, in the ground state's own method and magnetic order. The moduli are Hill's means for a dense polycrystal at 0 K. They say how a perfect crystal gives at first, and nothing of when it yields or breaks. Our DFT code, VASP or ABINIT gives the forces and stresses, and our own scripts fit the constants to them. Outside our DFT code they also relax the atoms, and they correct VASP's stress for its cutoff."}, "notes": ["VASP strained the relaxed crystal, in vdW-DF2."], "caution": "Some of these results are doubtful; see the notes after them.", "structure": {"cell": {"a": 4.711, "c": 13.163}, "sites": [["Bi", "6c", 0, 0, 0.2289]], "relaxed_in": "vdW-DF2", "starting_structure": "a measured one from the Crystallography Open Database"}, "values": {"bulk_modulus_in_GPa": 21, "shear_modulus_in_GPa": 10, "Young's_modulus_in_GPa": 25}, "notes_on_the_results": {"notes": ["Elastic constants in GPa (atoms relaxed under strains of about 1%, x along a and y in the plane of a and b): C₁₁ = 52.7, C₁₂ = 17.0, C₁₃ = 13.9, C₃₃ = 19.4, C₄₄ = 6.5, C₁₄ = −4.3.", "A polycrystal, by Hill's mean: bulk modulus 21.0 GPa, shear modulus 9.6 GPa, Young's modulus 25.0 GPa, Poisson's ratio 0.30. The crystal is so anisotropic that the mean is only a rough guide, since Reuss's and Voigt's bounds put the shear modulus between 7.7 and 11.5 GPa."]}, "run_times": {"this_calculation": ["The learned potential PET-OMat, finite-difference Hessian to precondition DFT's relaxation, 4 runs (2 atoms): 8 s each on 4 vCPUs (AMD EPYC), summing to 32 s.", "VASP, vdW-DF2 relaxation in a fixed cell for the elastic constants, 4 runs (2 atoms, 17×17×17 k-mesh, 3 steps): 7.0 to 12 min each on 16 vCPUs, summing to 35 min.", "Together these used 9.5 vCPU-hours."]}}